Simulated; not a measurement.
{"step": "Ir(EtCp)* → Ir* + (EtCp)*", "abbreviations": {"EtCp": "ethylcyclopentadienyl, C7H9"}, "face": "IrSi(011)", "about": "Part of a network of reactions for the thermal atomic layer deposition of IrSi on itself. The slab was cut from the crystal at rev-vdW-DF2's lattice (a = 5.556, b = 3.295, c = 6.265 Å), and is 7.4 Å thick, with its lowest 50% of atoms held and Si outermost. In rev-vdW-DF2 it had the lowest surface energy, by only 1 to 3%, of 38 endings of 9 low-index faces that aren't polar, each in its smallest cell, at chemical potentials midway between those of the film's equilibria with its two neighbouring solids. In rev-vdW-DF2's tests of this slab with Cl, CO and an adatom, a finer k-mesh than the energies' moved an energy of adsorption by up to 0.03 eV (1.6%), and more held layers by 0.07 eV (4.1%), where the percentages are of those energies' mean size.", "method": "Plane-wave PAW DFT in our DFT code. rev-vdW-DF2 made the structures and vibrations, from starts that learned potentials proposed, and r²SCAN+rVV10, optB88-vdW and RPBE are single points on those structures. optB88-vdW is close kin to rev-vdW-DF2, so their agreement shows little, and RPBE has no dispersion, so it binds large fragments too weakly. A star marks what is adsorbed. Each fragment is alone in its cell on a clean face, where a film that grows is crowded and rough. Energies are electronic, with no zero-point energy unless they say so. The slab is Ir48Si48, with its lowest 48 atoms held, in a cell of 1.57 nm² by 25 Å, with a dipole correction. Its k-mesh is 2×2 shifted for structures and 2×2 shifted for energies, which are extrapolated from a Gaussian smearing of 0.2 eV. Each energy had a search for lower electronic states. rev-vdW-DF2's also tested for a magnet, and the other methods have spin only where it found one. Wavenumbers are with the slab held still, so by the reduced mass the stretch of a bond to one of its atoms is too low, by up to about half where that atom is much the lighter. Reactants and products are each at their lowest found, and apart, from runs that aren't among those timed here. Atoms count as bonded within 1.22 times the sum of their covalent radii plus 0.1 Å, and hollows of different stacking aren't told apart.", "search": "The learned potential PET-MAD began 64 scans, and refined the lowest, which it also tried at 24 other places. Another learned potential climbed from 32 copies of the lowest tops. DFT tried 1 of the lowest paths, and a lower one may exist. Moves between sites and conformers are taken to be faster than the step. One calculator jumped between all these structures, which is the likely cause of any warning on its trajectory's energy.", "known_errors": ["Against 15 barriers of small molecules on Ru, Rh, Ir and NiAl, derived from measurements (three are those of functionals that match molecular beams, one of them RPBE), the mean absolute error was 0.41 eV (46% of the mean size) in rev-vdW-DF2, 0.50 (55%) in r²SCAN+rVV10, 0.35 (39%) in optB88-vdW and 0.16 (18%) in RPBE. On average rev-vdW-DF2 put the 7 from the gas 0.56 eV (77%) too low, the 5 splittings on the surface 0.29 eV (31%) too low and the 3 recombinations 0.28 eV (22%) too high. In rev-vdW-DF2, 29 differences between them of over 0.2 eV (0.87 on average) were 58% off, and 86% had the right sign. So rev-vdW-DF2 missed our pass mark (0.2 eV and 25%, with differences under 50% off and 85% right in sign). RPBE met it. Trends between faces are barely tested. No measured case had a halogen, a precursor or a large ligand, or was on Mo or a silicide.", "In all 26 whole reactions that were checked against tabulated enthalpies (of metal halides, carbonyls and RuO₄), all four methods put the way from the gaseous precursor to the film too far uphill, by a mean 1.6 to 1.9 eV a molecule (47% to 57% of the mean size). Their spread doesn't show this error, and how it's shared among the steps is unknown.", "A random 162 steps were searched again on PET-MAD alone, about three times as hard and from another seed. In rev-vdW-DF2 its top was over 0.1 eV lower (about 14% of a typical barrier) in 24, and that much higher in 11. Only 10 of the lower ones were converged saddles that lead to the products, and those were at most 0.5 eV lower.", "As a test of the program alone, VASP made r²SCAN+rVV10 single points on the same structures for 1099 steps of smaller fragments without spin. Its barriers differed from our DFT code's by a mean 0.004 eV (0.6% of their mean size), and by at most 0.03."], "outcome": "The top is a saddle that was converged on DFT's forces, with a negative curvature along its mode. DFT relaxations from its two sides gave the structures before and after it. Those could stop at 0.05 eV/Å, so either may be a shelf and no true minimum. It's the highest point of a path of several stages, not all of which DFT followed. The reactants are still whole on both sides of this saddle, so it only changes how they're bound. A further search went on from there towards the products, and its top lies 1.09 eV lower in rev-vdW-DF2.", "top_above_the_reactants_eV": {"r²SCAN+rVV10": 3.17, "optB88-vdW": 2.47, "RPBE": 2.88}, "reaction_energy_eV": {"rev-vdW-DF2": 1.34, "r²SCAN+rVV10": 1.65, "optB88-vdW": 1.2, "RPBE": 1.75, "range": "0.55 eV, 37% of their mean size (0.45 eV without RPBE)", "signs": "agree"}, "rates": {"about": "By transition-state theory, at kT/h over the highest in free energy of the top and the two sides, with no tunnelling, diffusion or count of equivalent paths. Where two fragments meet, a constant is per site, and is to be multiplied by both coverages. The adsorbate's atoms vibrate harmonically on a rigid slab, with imaginary modes and those under 50 cm⁻¹ raised to that, which understates the entropy of what is loosely bound.", "°C": [200, 300, 400], "forward": {"rev-vdW-DF2_zero_point_change_to_the_top_eV": -0.06, "rev-vdW-DF2_prefactor_over_the_top_at_300_°C_per_s": "1.6e+12", "log10_rate_constant_per_s": {"rev-vdW-DF2": [-15.8, -10.9, -7.5], "r²SCAN+rVV10": [-20.9, -15.1, -11.0], "optB88-vdW": [-13.5, -9.0, -5.8], "RPBE": [-17.8, -12.5, -8.8], "range": [7.4, 6.1, 5.2], "range_without_RPBE": [7.4, 6.1, 5.2]}}, "backward": {"rev-vdW-DF2_zero_point_change_to_the_top_eV": -0.02, "rev-vdW-DF2_prefactor_over_the_top_at_300_°C_per_s": "7.1e+12", "log10_rate_constant_per_s": {"rev-vdW-DF2": [-1.4, 1.1, 2.9], "r²SCAN+rVV10": [-3.2, -0.4, 1.6], "optB88-vdW": [-0.6, 1.8, 3.5], "RPBE": [1.0, 3.1, 4.6], "range": [4.2, 3.5, 3.0], "range_without_RPBE": [2.6, 2.2, 1.9]}}}, "in_rev-vdW-DF2": {"apart": {"Ir(EtCp)*": "Ir to 2 Ir and 2 Si", "Ir*": "Ir to 4 Ir and 2 Si", "(EtCp)*": "C to 1 Si (×2); C to 1 Ir"}, "along_the_path": {"before": {"eV_against_the_top_on_the_structures_mesh": -2.62, "parting_Ir1–C12_Å": 2.23, "bonded": "Ir to 2 Ir and 2 Si"}, "top": {"eV_against_the_top_on_the_structures_mesh": 0.0, "parting_Ir1–C12_Å": 2.11, "bonded": "Ir to 1 Ir and 2 Si; C to 1 Si"}, "after": {"eV_against_the_top_on_the_structures_mesh": -1.44, "parting_Ir1–C12_Å": 2.23, "bonded": "Ir to 4 Ir and 2 Si; C to 1 Si"}}, "at_the_top": {"bonds_to_the_slab_Å": {"Ir1–Si(s)": [2.31, 2.66], "Ir1–Ir(s)": [2.47], "C10–Si(s)": [2.08]}, "own_bonds_Å": {"C2–C6": 1.52, "C6–C9": 1.49, "C9–C10": 1.48, "Ir1–C12": 2.11, "C10–C12": 1.5, "Ir1–C14": 2.35, "C12–C14": 1.43, "C9–C16": 1.38, "C14–C16": 1.44}, "bader_charge_e": -0.88, "bader_charges_e": {"Ir1": -0.45, "C2": 0.02, "C6": 0.04, "C9": -0.02, "C10": -0.45, "C12": -0.12, "C14": -0.08, "C16": -0.03}, "work_function_eV": {"clean": 4.95, "with_it": 4.44}, "d_band_centre_of_the_bonded_atoms_when_clean_eV": -2.14, "largest_move_of_a_slab_atom_Å": 0.41, "wavenumbers_cm-1": "57i 62 65 98 105 124 136 161 171 225 252 311 353 432 553 605 617 733 744 766 801 848 866 905 937 972 1007 1033 1048 1055 1129 1216 1240 1250 1303 1338 1360 1371 1387 1439 1447 1509 2817 2900 2932 2992 3000 3007 3032 3088 3128", "structure_Å": "Ir1 0.00 0.00 1.59; C2 -5.42 1.91 3.13; H3 -4.96 2.76 2.59; H4 -5.23 2.04 4.20; H5 -6.50 1.96 2.96; C6 -4.86 0.58 2.62; H7 -5.13 0.43 1.56; H8 -5.36 -0.26 3.14; C9 -3.39 0.41 2.79; C10 -2.69 -0.85 2.44; H11 -3.22 -1.80 2.58; C12 -1.33 -0.70 3.06; H13 -0.79 -1.56 3.48; C14 -1.21 0.65 3.49; H15 -0.40 1.05 4.11; C16 -2.48 1.30 3.31; H17 -2.69 2.33 3.59; Ir(s) 0.01 -0.65 -0.80; Si(s) -2.26 -0.77 0.41; Si(s) 0.19 1.81 0.17"}}, "run_times": ["a search for a fragment's poses with the learned potential PET-MAD (113 atoms): 1,086 s on 16 vCPUs (Intel Xeon).", "a search for a step's saddles with the learned potential PET-MAD, 2 runs (113 atoms): 2,950 to 5,761 s each on 16 vCPUs (AMD EPYC, Intel Xeon).", "rev-vdW-DF2 search for a saddle and its ends in our DFT code, with the learned potential PET-MAD choosing the steps, 3 runs (113 atoms): 823 to 2,301 s each on 16 vCPUs (AMD EPYC).", "rev-vdW-DF2 relaxation of a slab in our DFT code (96 atoms): 55 s on 16 vCPUs (AMD EPYC).", "rev-vdW-DF2 single point on a slab in our DFT code, with a search for lower electronic states, 3 runs (96 to 113 atoms): 29 to 368 s each on 16 vCPUs (AMD EPYC).", "r²SCAN+rVV10 single point on a slab in our DFT code, with a search for lower electronic states, 2 runs (96 to 113 atoms): 116 to 228 s each on 16 vCPUs (AMD EPYC, Intel Xeon).", "optB88-vdW single point on a slab in our DFT code, with a search for lower electronic states, 2 runs (96 to 113 atoms): 31 to 46 s each on 16 vCPUs (AMD EPYC).", "RPBE single point on a slab in our DFT code, with a search for lower electronic states, 2 runs (96 to 113 atoms): 21 to 33 s each on 16 vCPUs (AMD EPYC).", "searches for saddles and their ends with a learned potential, and not DFT (113 atoms): 18 s on one shared H100.", "rev-vdW-DF2 force constants of an adsorbate by finite differences in our DFT code, 3 runs (113 atoms): 1,710 to 3,973 s each on 16 vCPUs (AMD EPYC, Intel Xeon)."]}